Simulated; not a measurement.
{"formula": "NiPt2", "space_group": "I4/mmm", "property": "surface energy and work function", "of": {"face": "(1 0 1)", "terminations": ["Pt, with Pt at 0.83 Å beneath it as cut", "Ni, with Pt at 0.91 Å beneath it as cut"]}, "method": {"name": "r²SCAN on a slab", "program": "dft", "known_error": "In our r²SCAN tests on four faces of Fe and Ni, work functions were 0.25 to 1.0 eV too low, and Fe's mean surface energy matched measurement; other magnets' are untested."}, "notes": ["The slab was started in the crystal's magnetic order, and no other was tried at the face.", "The surface stress is rough: in our test on one face of a metal, it went from 0.8 to 1.9 N/m with the mesh and the thickness.", "The moments are sizes, for each element's outermost atoms, however deep those lie. Each is within a sphere whose radius is about 0.4 of its atom's shortest bond, so a change in that bond at the face changes the value by that alone.", "The slab's two sides differ, so its energy and stress are their means, and any pair of numbers is in the order of the terminations.", "The slab is bare and stoichiometric. A learned potential (PET-OMat) chose its cut and starting positions, from which r²SCAN relaxed it, with its middle held. A reconstruction may have been missed, and no other thickness was tried.", "The values leave out spin–orbit coupling.", "The remaining notes are on the crystal's structure and ground state.", "r²SCAN can give a metal moments that are too large, or that the real one lacks, and can choose the wrong order."], "structure": {"cell": {"a": 2.738, "c": 11.101}, "sites": [["Ni", "2a", 0, 0, 0], ["Pt", "4e", 0, 0, 0.3438]], "relaxed_in": "r²SCAN", "starting_structure": "a calculated one from the Alexandria database", "slab": {"atoms": 12, "thickness_A": 10.6, "surface_cell": {"a": 2.74, "b": 5.88, "gamma": 103.5}}}, "values": {"mean_surface_energy_J_per_m2": 2.09, "work_function_eV": [5.12, 4.64], "mean_tensile_surface_stress_averaged_over_directions_N_per_m": 1.9, "outer_atoms_move_out_from_slab_middle_A": [{"Pt": -0.11}, {"Ni": -0.2}], "moment_within_spheres_of_topmost_atoms_μB": [{"Pt": 0.36, "Ni": 1.14}, {"Pt": 0.36, "Ni": 1.16}], "their_moment_within_spheres_in_the_crystal_μB": [{"Pt": 0.34, "Ni": 1.08}, {"Pt": 0.34, "Ni": 1.08}]}, "ground_state": {"method": "r²SCAN", "program": "dft", "energy_above_hull_meV_per_atom": 0, "magnetic_order": "ferromagnetic"}, "notes_on_the_results": {"notes": ["The cut breaks 25.6 Ni–Pt (2.60 Å), 25.6 Pt–Pt (2.74 to 2.84 Å) and 6.4 Ni–Ni (2.74 Å) bonds per nm², for the two new faces together.", "Another cut of this face gives 2.08 J/m²."]}, "run_times": {"this_property": ["The learned potential PET-OMat, first guess at the structure, which DFT may not use (3 atoms): 12 s on 4 vCPUs (AMD EPYC).", "The learned potential PET-OMat, screening and relaxations of candidate slabs, 3 runs (at most 96 atoms): from 19 s (1 face) to 1.7 min (13 faces) on 16 vCPUs, summing to 2.4 min.", "r²SCAN relaxation in a fixed cell, 4 runs (spin-polarised, cell with vacuum): from 8 s (9 atoms, 196 k-points, 4 steps) to 1.7 min (12 atoms, 98 k-points, 4 steps) on 16 vCPUs, summing to 4.7 min.", "r²SCAN single point, 4 runs (spin-polarised): from 25 s (6 atoms, 2,500 k-points) to 3.6 min (24 atoms, 100 k-points, cell with vacuum) on 16 vCPUs, summing to 5.9 min.", "r²SCAN single point, 4 runs (spin-polarised): from 50 s (3 atoms, 4,800 k-points) to 96 s (3 atoms, 5,000 k-points) on 4 vCPUs, summing to 5.2 min.", "Together these used 3.8 vCPU-hours.", "These runs were for 4 cuts of its faces together."]}}